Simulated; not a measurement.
{"formula": "Tl3SbS3", "space_group": "R3m", "property": "point defect", "of": {"defect": "Tl vacancy"}, "method": {"name": "r²SCAN+rVV10 supercell at one k-point, searched from several starting structures in PBEsol, corrected for its size, and set against HSE06's band edges", "program": "VASP 6.6.1, with our DFT code for the band edges and the permittivity, and pydefect 0.10.1 for the correction"}, "notes": ["Charges from +1 to −3 were calculated, in a supercell of 56 atoms whose images lie 12.1 Å apart. There, at one mean-value k-point, away from Γ, VASP relaxed 15 defect structures with PBEsol, and then, with r²SCAN+rVV10, the best at each charge that the defect held. A relaxation stops, often at its first step in the second functional, once it is predicted to gain under 4 meV more in the first or 8 meV in the second, and that gain is counted. One that runs out of steps may have up to 50 meV left. The size correction (after Kumagai and Oba) uses a static permittivity of 18 to 24 by axis.", "The remaining notes are on the crystal's structure and ground state.", "The gap in r²SCAN+rVV10 is typically 20 to 30% too narrow, by our tests.", "With spin–orbit coupling a gap in r²SCAN+rVV10 is usually too narrow, so it needn't be nearer the real one than the gap without."], "caution": "Some of these results are doubtful; see the notes after them.", "structure": {"cell": {"a": 9.525, "c": 7.39}, "sites": [["Tl", "9b", 0.128, 0.872, 0], ["Sb", "3a", 0, 0, 0.5694], ["S", "9b", 0.13, 0.87, 0.411]], "relaxed_in": "r²SCAN+rVV10", "starting_structure": "a calculated one from the Materials Project"}, "values": {"host_band_gap_eV": 1.93, "stable_charges": [0, -1], "further_charges_may_be_stable": true, "transition_levels": [{"charges": "0/-1", "above_valence_band_eV": null, "below_conduction_band_eV": null}], "formation_energy_with_fermi_level_at_valence_band_top_eV": {"0": null, "-1": 1.42}, "formation_energy_with_fermi_level_in_mid_gap_eV": 0.46, "growth_for_these_energies": {"favours_the_defect": "most", "chemical_potentials_from_elements_at_0_K_eV": {"Tl": -0.6}, "in_equilibrium_with": ["solid TlSbS₂", "solid Tl₃SbS₄ from the Materials Project"]}, "opposite_growth": {"chemical_potentials_from_elements_at_0_K_eV": {"Tl": -0.26}, "in_equilibrium_with": ["elemental Sb", "solid Tl₂S from the Materials Project"], "adds_to_formation_energy_eV": 0.35}}, "ground_state": {"method": "r²SCAN+rVV10", "program": "our DFT code", "energy_above_hull_meV_per_atom": 0, "magnetic_order": "none"}, "notes_on_the_results": {"notes": ["Aligned by the mean electrostatic potential, HSE06's valence-band top lies 0.17 eV below r²SCAN+rVV10's, and its conduction-band bottom 0.18 eV above r²SCAN+rVV10's, whose gap is 1.58 eV with the supercell's settings. These values leave out spin–orbit coupling, which narrows the ground state's gap by 0.32 eV. Unless it is said below, a deep level stays put while those edges move, so its depth changes by that edge's shift.", "The level (0/−1) isn't settled: at a charge of 0, the search for a trapped hole found only one that has at most a quarter of its orbital on any one atom, and whose depth this method can't give. It isn't known whether the defect can turn positive.", "At a charge of −1, its 5 nearest S (at first 3.02 to 3.49 Å away) move about 0.05 Å outwards, and its 2 nearest Tl (at first 3.66 Å away) move about 0.05 Å inwards.", "These further numbers aren't settled. At a charge of 0 the search for a trapped hole found one that is bound by 0.17 eV, but only 22% of it lies on its leading atom. The distortion that traps the hole costs 0.32 eV, so that its light would peak at 1.45 eV.", "These numbers aren't settled, and are only for information. With the Fermi level at the valence-band top, the formation energy came out at 1.41 eV or less at a charge of 0. A bound isn't a run's energy, but that of the next charge with a weakly bound carrier added.", "With the Fermi level less than 0.51 eV below the conduction-band bottom its energy is below zero, so it would form until it had pushed the Fermi level back."], "on_the_method": {"known_error": "This sort of defect wasn't checked systematically, but donors' levels deeper than 0.1 eV were 0.4 eV from measured ones on average, and anion vacancies' 0.6 eV; formation energies were 0.5 eV off for Schottky and Frenkel pairs, nearly all in halides, and a like calculation of neutral oxygen vacancies was 0.8 eV off."}}, "run_times": {"this_property": ["Our DFT code, r²SCAN single point, 2 runs (7 atoms): 7 s (54 k-points) and 9 s (6×6×6 k-mesh) on 4 vCPUs (AMD EPYC).", "Our DFT code, r²SCAN single point with band energies, 3 runs (7 atoms, 54 k-points): from 7 s (bands at 12 k-points) to 13 s (bands at 62 k-points) on 4 vCPUs (AMD EPYC), summing to 32 s.", "Our DFT code, HSE06 single point with band energies (7 atoms, 54 k-points, bands at 2 k-points): 30 s on 16 vCPUs (AMD EPYC).", "Our DFT code, r²SCAN single point with band energies (7 atoms, 100 k-points, bands at 4 k-points): 7 s on 4 vCPUs (AMD EPYC).", "Our DFT code, r²SCAN DFPT Γ-point phonons, permittivity and Born charges with their ground state (7 atoms, 100 k-points, further k-points of its own for the field's response): 26 s on 16 vCPUs (AMD EPYC).", "pydefect, finite-size charge corrections, 20 runs: 2 to 4 s each on 4 vCPUs (AMD EPYC), summing to 47 s.", "Its runs, timed or not, include those on the perfect crystal, and any on an element, but not those behind its hull of competing phases."]}}